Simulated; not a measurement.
{"formula": "Tl3Bi2TiTe6", "space_group": "C2/m", "property": "magnetic ground state among collinear orders", "method": {"name": "r²SCAN+rVV10", "program": "dft", "known_error": "On insulators without a U in our tests, it told rightly whether a magnet has a net moment or is an antiferromagnet in 124 of 135, missed measured ordered moments by 0.4 μB on average, and gave an order to 9 of 22 that really have none. Its competing phases and elements may have used any of our builds. Put on one zero, their energies agreed within 0.13 meV per atom in nine of ten, but about one magnetic run in fifty ended in another state."}, "notes": ["The moments are spins alone, and a site's is that within a sphere whose radius is about 0.4 of its atom's shortest bond.", "The values with spin–orbit coupling rest on a further run, with no atom moved and the spins started along c. All the others leave it out.", "Without spin–orbit coupling, the gap in r²SCAN+rVV10 of a compound of Pb, Bi or Po can be far wider than the real one, as it is in PbTe and Bi₂Te₃."], "caution": "Some of these results are doubtful; see the notes after them.", "structure": {"cell": {"a": 7.659, "b": 13.169, "c": 8.257, "beta": 107.9}, "sites": [["Tl", "2a", 0, 0, 0], ["Tl", "4g", 0, 0.3249, 0], ["Bi", "4h", 0, 0.1645, 0.5], ["Ti", "2d", 0, 0.5, 0.5], ["Te", "4i", 0.2636, 0, 0.7166], ["Te", "8j", 0.2241, 0.3457, 0.7111]], "relaxed_in": "r²SCAN+rVV10", "starting_structure": "a calculated one from the Alexandria database"}, "values": {"magnetic_order": "ferromagnetic", "kind_of_order_is_decided_in_this_method": false, "net_moment_μB_per_formula_unit": 1.0, "magnetisation_T": 0.029, "site_moments_μB": {"Ti": 0.96}, "with_spin_orbit": {"sizes_of_spin_moments_μB": {"Ti": 0.92}, "net_spin_moment_μB_per_formula_unit": 0.93}, "without_it_on_the_same_k_points": {"sizes_of_spin_moments_μB": {"Ti": 0.96}, "net_spin_moment_μB_per_formula_unit": 1.0}, "list_of_orders": [{"order": "spins opposed in none of the Ti–Ti pairs at 7.62 Å and all at 8.26 Å", "energy_meV_per_magnetic_atom": -0.2}, {"order": "parallel spins", "energy_meV_per_magnetic_atom": 0}, {"order": "spins opposed in half of the Ti–Ti pairs at 7.62 Å and none at 8.26 Å", "energy_meV_per_magnetic_atom": 4.0}, {"order": "spins opposed in half of the Ti–Ti pairs at 7.62 Å and all at 8.26 Å", "energy_meV_per_magnetic_atom": 4.1}, {"order": "spins opposed in all of the Ti–Ti pairs at 7.62 Å and all at 8.26 Å", "energy_meV_per_magnetic_atom": 6.8}]}, "ground_state": {"method": "r²SCAN+rVV10", "program": "dft", "energy_above_hull_meV_per_atom": 23}, "notes_on_the_results": {"notes": ["By their coarse meshes of k-points, the list's energies can be several meV off.", "The magnetic order is undecided, since the lowest states are too close to rank with confidence. One of them has opposed spins and no net moment, and the values are for another.", "No state is clearly lower than this one, of those found from seven collinear starts. The list's distances and energies, per Ti, are from rougher runs with fewer k-points, on the structure relaxed from parallel spins. With the full k-points, and relaxed only where that promised a gain, the best other state lies 0.3 meV per Ti lower. That is so slight that parallel spins are shown by convention. The list leaves out further states, from +8.0 up."]}}